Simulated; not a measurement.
{"formula": "NaPO3NH3", "space_group": "P6_3", "property": "Raman spectrum", "method": {"name": "harmonic modes at Γ, from force constants, Born charges and Raman tensors by perturbation theory in r²SCAN, with Placzek's formula for a powder's areas at 532 nm and 300 K, off resonance", "program": "The DFT code, with our own scripts for the modes, their symmetries and their areas", "known_error": "In our tests on 40 insulators, half of 110 measured Raman lines were met within 1.4%, and nine in ten within 7%; the line of largest area was the one that is measured strongest in 8 of 10 crystals (whose spectra we took from memory), and no efficiency was set against a measured one."}, "notes": ["Strongest means of largest area. Widths aren't calculated, and a narrow line may stand taller.", "Only a few kinds of bond are examined in naming a mode's motion, so it may also stretch others.", "The remaining notes are on the crystal's structure and ground state.", "The gap in r²SCAN is typically 20 to 30% too narrow, by our tests."], "caution": "Some of these results are doubtful; see the notes after them.", "values": {"lines_allowed_by_symmetry": 25, "strongest_line_cm-1": 3029, "strongest_line_percent_of_area": 23, "strongest_line_efficiency_1e-9_per_cm_per_sr": 69, "total_efficiency_1e-9_per_cm_per_sr": 300, "lines": [{"frequency_cm-1": 127, "symmetry": "E2", "area_percent_of_strongest": 2, "kinetic_energy_and_motion": "O 66%, P 17%"}, {"frequency_cm-1": 169, "symmetry": "E2", "area_percent_of_strongest": "<1", "kinetic_energy_and_motion": "Na 87%"}, {"frequency_cm-1": 176, "symmetry": "A", "area_percent_of_strongest": "<1", "kinetic_energy_and_motion": "O 99%; turns PO₃NH₃ groups"}, {"frequency_cm-1": 181, "symmetry": "A", "area_percent_of_strongest": "<1", "kinetic_energy_and_motion": "Na 80%"}, {"frequency_cm-1": 203, "symmetry": "E1", "area_percent_of_strongest": 1, "kinetic_energy_and_motion": "O 43%, Na 33%, N 18%"}, {"frequency_cm-1": 214, "symmetry": "E1", "area_percent_of_strongest": "<1", "kinetic_energy_and_motion": "Na 47%, O 46%"}, {"frequency_cm-1": 237, "symmetry": "E2", "area_percent_of_strongest": 17, "kinetic_energy_and_motion": "O 43%, N 35%"}, {"frequency_cm-1": 368, "symmetry": "E2", "area_percent_of_strongest": 1, "kinetic_energy_and_motion": "O 52%, N 34%; bends PO₃NH₃ groups"}, {"frequency_cm-1": 377, "symmetry": "E1", "area_percent_of_strongest": 27, "kinetic_energy_and_motion": "O 43%, N 38%, H 17%; bends PO₃NH₃ groups"}, {"frequency_cm-1": 495, "symmetry": "A", "area_percent_of_strongest": 6, "kinetic_energy_and_motion": "O 55%, N 21%, P 19%; bends PO₃NH₃ groups"}, {"frequency_cm-1": 501, "symmetry": "E1", "area_percent_of_strongest": 2, "kinetic_energy_and_motion": "O 70%, P 22%; bends PO₃NH₃ groups"}, {"frequency_cm-1": 507, "symmetry": "E2", "area_percent_of_strongest": 26, "kinetic_energy_and_motion": "O 73%, P 19%; bends PO₃NH₃ groups"}, {"frequency_cm-1": 581, "symmetry": "A", "area_percent_of_strongest": 4, "kinetic_energy_and_motion": "H 92%; bends PO₃NH₃ groups"}, {"frequency_cm-1": 691, "symmetry": "A", "area_percent_of_strongest": 6, "kinetic_energy_and_motion": "N 43%, P 38%, H 15%; stretches P–N"}, {"frequency_cm-1": 989, "symmetry": "A", "area_percent_of_strongest": 75, "kinetic_energy_and_motion": "O 93%; stretches P–O symmetrically"}, {"frequency_cm-1": 1050, "symmetry": "E1", "area_percent_of_strongest": 1, "kinetic_energy_and_motion": "H 70%, O 17%; bends PO₃NH₃ groups"}, {"frequency_cm-1": 1050, "symmetry": "E2", "area_percent_of_strongest": 1, "kinetic_energy_and_motion": "H 77%; bends PO₃NH₃ groups"}, {"frequency_cm-1": 1142, "symmetry": "E2", "area_percent_of_strongest": 1, "kinetic_energy_and_motion": "O 47%, P 44%; stretches P–O antisymmetrically"}, {"frequency_cm-1": 1160, "symmetry": "E1", "area_percent_of_strongest": 2, "kinetic_energy_and_motion": "P 42%, O 41%; stretches P–O antisymmetrically"}, {"frequency_cm-1": 1489, "symmetry": "A", "area_percent_of_strongest": 2, "kinetic_energy_and_motion": "H 87%; bends PO₃NH₃ groups"}, {"frequency_cm-1": 1657, "symmetry": "E2", "area_percent_of_strongest": "<1", "kinetic_energy_and_motion": "H 97%; bends PO₃NH₃ groups"}, {"frequency_cm-1": 1662, "symmetry": "E1", "area_percent_of_strongest": 3, "kinetic_energy_and_motion": "H 96%; bends PO₃NH₃ groups"}, {"frequency_cm-1": 3029, "symmetry": "A", "area_percent_of_strongest": 100, "kinetic_energy_and_motion": "H 98%; stretches N–H symmetrically"}, {"frequency_cm-1": 3048, "symmetry": "E2", "area_percent_of_strongest": 86, "kinetic_energy_and_motion": "H 90%; stretches N–H antisymmetrically"}, {"frequency_cm-1": 3049, "symmetry": "E1", "area_percent_of_strongest": 63, "kinetic_energy_and_motion": "H 91%; stretches N–H antisymmetrically"}], "optical_modes_by_where_symmetry_allows_them": {"Raman": "9E2", "Raman and infrared": "8A + 8E1", "neither Raman nor infrared": "9B"}, "mean_electronic_permittivity": 2.41}, "structure": {"cell": {"a": 5.743, "c": 5.995}, "sites": [["Na", "2a", 0, 0, 0], ["P", "2b", "1/3", "2/3", 0.1901], ["O", "6c", 0.1495, 0.3739, 0.2485], ["N", "2b", "1/3", "2/3", 0.8923], ["H", "6c", 0.1549, 0.6473, 0.8314]], "relaxed_in": "r²SCAN", "starting_structure": "a calculated one from the Materials Project"}, "ground_state": {"method": "r²SCAN", "program": "dft", "energy_above_hull_meV_per_atom": 0, "magnetic_order": "none"}, "notes_on_the_results": {"notes": ["The line at 3048 cm⁻¹ is 86% as strong as the strongest, so a small error could make them change places.", "In the vibration at 3029 cm⁻¹, with the largest move of an atom taken as 0.1 Å, the first-order changes of length include +0.10 Å for N–H (1.04 Å long).", "Polar modes are given at their transverse frequencies, with only the Raman area that is scattered within about 15 cm⁻¹ of those. Their longitudinal and oblique waves scatter at other frequencies, up to 3127 cm⁻¹, and are left out of the lines, the total and the shares.", "A separate calculation of its harmonic spectrum, by frozen waves, found no imaginary mode at its own wavevectors."]}, "run_times": {"this_property": ["r²SCAN DFPT Γ-point phonons, permittivity and Born charges with their ground state (18 atoms, 4×4×4 k-mesh, further k-points of its own for the field's response): 21 s on 16 vCPUs (AMD EPYC).", "r²SCAN DFPT Raman tensors and χ⁽²⁾ with their ground state (18 atoms, 3×3×3 k-mesh, 4×4×4 k-mesh for the density and further k-points of its own for the field's response): 18 s on 16 vCPUs (AMD EPYC).", "Together these used 10 vCPU-minutes."]}}